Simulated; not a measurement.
{"film": "amorphous In–Ga oxide (In:Ga = 1:1)", "defect": "one added H", "method": "Plane-wave PAW DFT in VASP 6.6.1, with the potentials In_d, Ga_d_GW, Zn, O and H, at 450 eV, in a periodic amorphous cell of about 72 metal atoms, made self-consistent at the one k-point (¼, ¼, ¼). Each run begins with a rough one in PBEsol, which in a charged cell gives a BRMIX warning, as it starts from neutral atoms. Every run is a single point at a structure that r²SCAN relaxed in our DFT code, in a cell that a learned potential had quenched. A defect's structure is a minimum from a search about one site. It needn't be the lowest there, nor its charge the stable one. The cell has one defect for about 100 O, and a uniform background cancels any charge. Its O are matched to the perfect film's by the least movement, which also names any vacant site, and a distance from the defect is from the nearest of that site and its H. r²SCAN and LAK are meta-GGAs, and HSE06 is a screened hybrid. A quadrupole coupling, as NMR sees it, is C_Q = eQV_zz/h, where V_zz is the largest principal value in size of the electric field gradient at the nucleus, with the atoms at rest and no spin. η is that tensor's asymmetry, from 0 to 1, and near 1 the sign of C_Q means little. Q is 2.85783 for ²H, −25.58 for ¹⁷O, 772 for ¹¹⁵In, 107 for ⁷¹Ga and 122 for ⁶⁷Zn, in mb (Pyykkö, Mol. Phys. 116, 1328, 2018), the last good to 8%. The cores are frozen, so their polarisation is left out. The atoms described are any H, any hydroxyl's O, the nearest metal to any H on metal and, where electrons are trapped, the nearby metal or pair of metals whose spheres gain most s electrons in r²SCAN. Beside an H, those must also match the metals that hold the electrons in our DFT code. If that leaves no O or no metal, the most changed one is added, which is that within 4 Å whose 1s level the defect moves most, up or down. In, Ga and Zn count as bonded to O within 2.65, 2.35 and 2.5 Å, and to H within 2.45, 2.2 and 2.25, and H to O within 1.3.", "film's_making": "The film is modelled by 8 cubic, periodic and stoichiometric cells of 180 atoms, with no surface and no hydrogen of their own. A learned potential cooled each from a melt, at 10 K/ps from 1,900 to 700 K, at no pressure. r²SCAN relaxed the cells to zero pressure, though a cube keeps a shear stress of about 1 GPa, and aged them: it put a vacancy (neutral, and +2) or a proton at each O, or a hydride beside each metal atom, relaxed, undid that and relaxed again, and kept any form that was over 0.04 eV lower with no O–O or metal–metal bond. A wider search can still find lower ones. A sputtered or ALD film isn't made so, and its structure may differ.", "known_errors": "Against PySCF's r²SCAN with all electrons in 11 small molecules, the gradients at In, Ga and Zn were on average 10 to 12% too small with the usual potentials, and 2 to 4% with semicore ones, which free the next s and p shells. With either they were about 4% too small at O, and 3% too large at H. In four cells of amorphous InGaZnO₄, semicore potentials raised In's by 10%, Ga's by 9% and Zn's by 4%. No value here is corrected for that. In five defects' cells with the usual potentials, a cutoff of 600 eV or four k-points moved an element's in r²SCAN by under 1% on average. No larger cell was tried, and no second code has repeated a film.", "lab_check": "Against seven measured couplings of Zn, Ga and O in crystalline oxides and hydroxides, r²SCAN's median miss was 20%, which misses our bar of 15%, LAK's 20% and HSE06's 18%. r²SCAN's were 20 to 26% too small at three Ga, 43% at the one Zn, and up to 17% too large at three O. With semicore potentials, which we tried afterwards, its median miss was 18%. We found none at In or H, or in a film.", "series": "Quadrupole couplings: added H atoms in amorphous In–Ga oxide (In:Ga = 1:1)", "cell": {"name": "cell 3, site 133", "atoms_with_no_defect": "In36 Ga36 O108", "side_Å": 13.2, "film's_density_g/cm³": 6.02}, "charge": "−1", "hydrogen_is": "a hydroxyl", "atoms_within_4_Å_of_the_defect_or_described_below,_by_their_numbers_in_this_cell,_xyz_in_Å": "H 180: 0.00 0.00 0.00; O 155: -0.66 -0.01 -0.73; O 175: 1.52 0.57 0.77; Ga 61: -1.24 -1.77 -1.35; In 17: 0.69 1.07 -2.37; O 141: -1.62 -2.25 0.47; Ga 38: 0.92 1.78 1.98; O 154: -0.64 1.12 2.72; O 133: 0.98 -2.70 1.21; In 0: -2.69 1.18 -1.11; O 144: 0.44 -2.65 -1.76; Ga 71: 3.10 1.12 0.09; O 82: -0.93 2.39 -2.19; O 172: -3.31 0.39 0.77; O 151: -2.44 -0.52 -2.38; Ga 46: -3.05 -1.39 1.18; In 22: 1.98 -1.37 -2.68; O 113: -2.21 3.02 -0.03; O 135: 0.81 3.50 1.20; In 26: 2.29 -1.96 2.56; O 157: 0.02 -0.48 -3.94; Ga 41: -0.72 -3.67 1.42", "about_this_form": ["In r²SCAN this form's highest filled level lies over the conduction edge or within 0.3 eV of it, so in a larger cell the band may take its electrons.", "Its H is bonded as at charge +1, and metals nearby trap the two further electrons. Except in Ga-rich films with no In, such forms nearly always lie over their site's form at +1 in HSE06, even with the Fermi level at the conduction edge.", "The film doesn't go back once this defect is undone, so its changes include a lasting rearrangement."], "nuclei": [{"nucleus": "²H of atom 180", "is": "a hydroxyl's H", "neighbours_(and_how_many_O_each_metal_has)": "nearest O at 0.983 and 1.80 Å; its O has Ga at 1.95 Å (5 O), In at 2.37 Å (4 O), In at 2.39 Å (6 O)", "C_Q_MHz": {"r²SCAN": 0.24, "LAK": 0.239, "HSE06": 0.241}, "η": {"r²SCAN": 0.03, "LAK": 0.03, "HSE06": 0.04}}, {"nucleus": "¹⁷O of atom 155", "is": "a hydroxyl's O", "neighbours_(and_how_many_O_each_metal_has)": "Ga at 1.95 Å (5 O), In at 2.37 Å (4 O), In at 2.39 Å (6 O); H at 0.983 Å", "from_the_defect_Å": 0.98, "in_the_perfect_film": "Ga at 1.93 Å (5 O), In at 2.02 Å (5 O), In at 2.13 Å (6 O)", "moved_from_there_Å": 2.64, "in_the_perfect_film_in_r²SCAN": {"C_Q_MHz": 5.62, "η": 0.35}, "C_Q_MHz": {"r²SCAN": -4.95, "LAK": -5.17, "HSE06": -5.06}, "η": {"r²SCAN": 0.54, "LAK": 0.53, "HSE06": 0.57}}, {"nucleus": "¹¹⁵In of atom 17", "is": "a metal with a share of the trapped electrons", "neighbours": "O at 2.10, 2.17, 2.31 and 2.37 Å; nearest metal In at 2.78 Å", "from_the_defect_Å": 2.68, "in_the_perfect_film": "O at 2.02, 2.02, 2.10, 2.21 and 2.49 Å; nearest metal Ga at 3.12 Å", "moved_from_there_Å": 0.89, "s_electrons_gained_in_r²SCAN": 0.17, "in_the_perfect_film_in_r²SCAN": {"C_Q_MHz": 309, "η": 0.47}, "C_Q_MHz": {"r²SCAN": -324, "LAK": -340, "HSE06": -350}, "η": {"r²SCAN": 0.91, "LAK": 0.85, "HSE06": 0.89}}, {"nucleus": "¹¹⁵In of atom 22", "is": "a metal with a share of the trapped electrons", "neighbours": "O at 2.15, 2.19, 2.20, 2.20 and 2.50 Å; nearest metal In at 2.78 Å", "from_the_defect_Å": 3.6, "in_the_perfect_film": "O at 2.13, 2.17, 2.20, 2.22, 2.24 and 2.25 Å; nearest metal In at 3.31 Å", "moved_from_there_Å": 0.16, "s_electrons_gained_in_r²SCAN": 0.11, "in_the_perfect_film_in_r²SCAN": {"C_Q_MHz": -98, "η": 0.13}, "C_Q_MHz": {"r²SCAN": 221, "LAK": 226, "HSE06": 235}, "η": {"r²SCAN": 0.74, "LAK": 0.79, "HSE06": 0.77}}], "other_atoms_within_4_Å": {"columns": "the atom (and its neighbours), its distance from the defect in Å, C_Q in MHz in the perfect film in r²SCAN, the same here in r²SCAN, LAK and HSE06, and η here in r²SCAN", "rows": ["O 175 (Ga2, was InGa2) 1.80 6.41 4.41 4.20 4.61 0.75", "Ga 61 (5 O, was 4 O) 2.54 -3.5 -16.5 -16.6 -17.0 0.63", "O 141 (Ga3) 2.81 5.93 6.52 6.17 6.69 0.08", "Ga 38 (4 O) 2.82 -9.4 -9.1 -9.0 -9.7 0.59", "O 154 (InGa2) 3.01 4.08 3.96 3.71 4.09 0.32", "O 133 (In2Ga) 3.11 5.63 5.16 4.77 5.41 0.31", "In 0 (6 O) 3.14 191 244 242 254 0.30", "O 144 (In3Ga) 3.21 3.53 1.94 1.88 2.01 0.94", "Ga 71 (4 O, was 5 O) 3.30 13.4 -15.8 -15.8 -16.6 0.48", "O 82 (In2Ga2) 3.37 -2.29 3.17 3.00 3.26 0.96", "O 172 (InGa2) 3.42 5.63 5.69 5.32 5.89 0.37", "O 151 (InGa2) 3.44 6.41 4.89 4.64 5.03 0.38", "Ga 46 (4 O) 3.56 -5.8 6.8 6.9 7.2 0.94", "O 113 (In2Ga) 3.74 5.63 5.35 5.01 5.56 0.20", "O 135 (InGa2) 3.79 4.76 4.22 3.94 4.43 0.67", "In 26 (5 O, was 6 O) 3.96 209 230 229 246 0.47", "O 157 (In3Ga) 3.97 -3.45 3.01 -2.88 -3.13 1.00", "Ga 41 (5 O) 4.00 11.1 -8.3 -8.3 -8.7 0.39"]}, "run_times": ["r²SCAN ground state, with core levels and field gradients, in VASP, 2 runs (180 to 181 atoms): 501 to 996 s each on 16 vCPUs (AMD EPYC, Intel Xeon).", "LAK ground state, with core levels and field gradients, in VASP (181 atoms): 901 s on 16 vCPUs (AMD EPYC).", "HSE06 ground state, with core levels and field gradients, in VASP (181 atoms): 2,712 s on 16 vCPUs (Intel Xeon)."]}